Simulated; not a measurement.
{"formula": "HgCdTe2", "space_group": "Pmn2_1", "property": "point defect", "of": {"defect": "interstitial Te"}, "method": {"name": "HSE06 supercell at one k-point, with the atoms held where r²SCAN+rVV10 left them after a search in PBEsol, and corrected for its size", "program": "VASP 6.6.1, with our DFT code for the band gap and the permittivities, and pydefect 0.10.1 for the correction"}, "notes": ["Each charge's spin was chosen at a k-point that splits degenerate levels, and in PBEsol unless another came close there, so a higher one may be the true one. Only its likeliest places were calculated, so a lower one may have been missed. Only the nearest neighbours are listed, so longer bonds may be left out.", "The remaining notes are on the crystal's structure and ground state.", "The ground state's two gaps alone don't show whether spin–orbit coupling has inverted the bands.", "With spin–orbit coupling a gap in r²SCAN+rVV10 is usually too narrow, unless the bands are inverted, so it needn't be nearer the real one than the gap without."], "caution": "Some of these results are doubtful; see the notes after them.", "values": {"host_band_gap_eV": 0.72, "stable_charges": [2, 1, 0], "transition_levels": [{"charges": "+2/+1", "above_valence_band_eV": 0.26, "below_conduction_band_eV": 0.46}, {"charges": "+1/0", "above_valence_band_eV": 0.29, "below_conduction_band_eV": 0.43}]}, "structure": {"cell": {"a": 4.604, "b": 7.965, "c": 7.568}, "sites": [["Hg", "2a", 0, 0.0829, 0], ["Cd", "2a", 0, 0.4177, 0.4997], ["Te", "2a", 0, 0.0841, 0.3739], ["Te", "2a", 0, 0.4173, 0.8729]], "relaxed_in": "r²SCAN+rVV10", "starting_structure": "a calculated one from the Alexandria database"}, "ground_state": {"method": "r²SCAN+rVV10", "program": "our DFT code", "energy_above_hull_meV_per_atom": 9, "magnetic_order": "none"}, "notes_on_the_results": {"notes": ["Charges from +2 to −2 were calculated, in a supercell of 48 atoms whose images lie 11.0 Å apart. There, at one mean-value k-point, away from Γ, VASP relaxed 17 defect structures with PBEsol, and then, with r²SCAN+rVV10, the best at each charge that the defect held. A relaxation stops, often at its first step in the second functional, once it is predicted to gain under 4 meV more in the first or 8 meV in the second, and that gain is counted. One that runs out of steps may have up to 50 meV left. The size correction (after Kumagai and Oba) uses a static permittivity of 13.5 to 14.5 by axis, from our DFT code's perturbation theory with r²SCAN. That functional gives this crystal a direct gap of only 0.34 eV, so the permittivity is a rough one, from a coarse k-mesh that avoids the points of high symmetry.", "VASP then ran HSE06 on three of the defect's structures and on the perfect cell, with the atoms held. Those are the states that were stable in r²SCAN or might become so, and the hybrid hasn't tested any other charge. The valence-band top is the perfect cell's highest level, moved by r²SCAN's step from its k-point to the true top, and the gap of 0.7 eV is HSE06's by our DFT code. These values leave out spin–orbit coupling, which narrows the ground state's gap by 0.23 eV.", "As the Fermi level rises through the gap, the defect's charge goes from +2 to +1, then 0. (+2/+1) lies 0.26 eV above the valence-band top and 0.46 eV below the conduction-band bottom. (+1/0) lies 0.29 eV above the valence-band top and 0.43 eV below the conduction-band bottom. No negative state was found to be stable in the gap.", "Counting from the valence-band top, the study from r²SCAN+rVV10's energies, in the same gap, has (+2/0) at 0.19 eV.", "At a charge of 0, it has 1 Te at 2.73 Å and 2 Hg at 2.75 to 2.90 Å, and one Te atom has moved 1.5 Å away from it. At a charge of +1, with one unpaired electron and 50% of the atoms' spin on one Te, it has 2 Te at 2.76 to 3.36 Å and 2 Hg at 2.80 to 3.35 Å, and one Te atom has moved 1.4 Å away from it. At a charge of +2, it has 2 Te at 2.76 to 2.84 Å and 1 Hg at 3.05 Å, and one Hg atom has moved 1.2 Å away from it.", "That near the valence-band top, and at so high a charge, (+2/+1) may not lie in the gap at all, given the error of the correction for the cell's size.", "The charge +1 is stable by only 0.01 eV, which is within this method's error, so it may not be stable at all.", "Another form of this crystal is 5 meV per atom lower, so this one may be unstable to a distortion that this supercell can't hold.", "The remaining notes are on the crystal's structure and ground state.", "In r²SCAN+rVV10, a gap as narrow as this crystal's is often half the real one, or less."], "on_the_method": {"known_error": "This sort of defect wasn't checked systematically, but donors' levels deeper than 0.1 eV were 0.3 eV from measured ones on average, and anion vacancies' 0.5 eV."}}, "run_times": {"this_property": ["Our DFT code, r²SCAN single point, 2 runs (8 atoms): 10 s (45 k-points) and 20 s (144 k-points) on 4 vCPUs.", "Our DFT code, r²SCAN single point with band energies (8 atoms, 90 k-points, bands at 111 k-points): 14 s on 16 vCPUs (AMD EPYC).", "Our DFT code, r²SCAN single point with band energies, 2 runs (8 atoms, 90 k-points, bands at 4 k-points): 15 to 18 s each on 4 vCPUs (AMD EPYC).", "Our DFT code, HSE06 single point (8 atoms, 54 k-points): 1.8 min on 16 vCPUs (AMD EPYC).", "Our DFT code, r²SCAN single point with band energies (8 atoms, 72 k-points, bands at 4 k-points): 15 s on 4 vCPUs (AMD EPYC).", "Our DFT code, r²SCAN DFPT permittivity and Born charges with their ground state (8 atoms, 45 k-points): 3.0 min on 16 vCPUs (AMD EPYC).", "Our DFT code, r²SCAN DFPT Γ-point phonons with their ground state (8 atoms, 45 k-points): 15 min on 16 vCPUs (AMD EPYC).", "pydefect, finite-size charge corrections, 18 runs: 1 to 3 s each on 4 vCPUs, summing to 39 s.", "Its runs, timed or not, include those on the perfect crystal, and the semilocal search for the defect's structures."]}}